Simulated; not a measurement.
{"formula": "VAl3", "space_group": "I4/mmm", "property": "surface energy and work function", "of": {"face": "(1 0 1)", "termination": "half a plane of Al, with Al at 0.85 Å and V at 1.70 Å beneath it as cut"}, "method": {"name": "r²SCAN on a slab", "program": "dft", "known_error": "In our r²SCAN tests, work functions were 0.2 eV too low on average and up to 0.7 (37 faces of 16 crystals), and five elements' mean surface energies within 21% of measurement; compounds' are untested."}, "notes": ["The surface stress is rough: in our test on one face of a metal, it went from 0.8 to 1.9 N/m with the mesh and the thickness.", "The cut leaves half of one plane on each side, and a face that ends in a whole plane can have very different values.", "The cut breaks 35.4 Al–Al (2.65 to 2.78 Å) and 23.6 V–Al (2.65 to 2.78 Å) bonds per nm², for the two new faces together.", "The slab is bare and stoichiometric. A learned potential (PET-OMat) chose its cut and starting positions, from which r²SCAN relaxed it. A reconstruction may have been missed, and no other thickness was tried."], "caution": "The crystal's structure or ground state is in some doubt; see the notes after the results.", "values": {"surface_energy_J_per_m2": 2.03, "work_function_eV": 4.37, "tensile_surface_stress_averaged_over_directions_N_per_m": 2.2, "outer_atoms_move_out_from_slab_middle_A": {"Al": -0.12}}, "structure": {"cell": {"a": 3.744, "c": 8.24}, "sites": [["V", "2a", 0, 0, 0], ["Al", "2b", 0, 0, 0.5], ["Al", "4d", 0, 0.5, 0.25]], "relaxed_in": "r²SCAN", "starting_structure": "a calculated one from the Materials Project", "slab": {"atoms": 40, "thickness_A": 17.0, "surface_cell": {"a": 4.9, "b": 7.21, "gamma": 106.4}}}, "ground_state": {"method": "r²SCAN", "program": "dft", "energy_above_hull_meV_per_atom": 0, "magnetic_order": "none"}, "notes_on_the_results": {"notes": ["Another cut of this face gives 2.28 J/m², as the mean of its two sides.", "The remaining notes are on the crystal's structure and ground state.", "The ground state's bands, in r²SCAN, touch or overlap only slightly, and that functional can close a real gap."]}, "run_times": {"this_property": ["The learned potential PET-OMat, first guess at the structure, which DFT may not use (4 atoms): 11 s on 4 vCPUs (AMD EPYC).", "The learned potential PET-OMat, screening and relaxations of candidate slabs, 3 runs (at most 112 atoms): from 24 s (1 face) to 94 s (13 faces) on 16 vCPUs, summing to 2.5 min.", "r²SCAN relaxation in a fixed cell, 4 runs (cell with vacuum): from 30 s (16 atoms, 100 k-points, 4 steps) to 1.7 min (40 atoms, 40 k-points, 3 steps) on 16 vCPUs (AMD EPYC), summing to 5.0 min.", "r²SCAN single point, 4 runs: from 17 s (28 atoms, 132 k-points, cell with vacuum) to 76 s (40 atoms, 96 k-points, cell with vacuum) on 16 vCPUs, summing to 2.4 min.", "r²SCAN single point, 4 runs: from 16 s (4 atoms, 3,600 k-points) to 42 s (4 atoms, 3,960 k-points) on 4 vCPUs, summing to 2.0 min.", "Together these used 2.8 vCPU-hours.", "These runs were for 4 cuts of its faces together."]}}